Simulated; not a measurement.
{"formula": "CsAuBrCl2", "space_group": "I4/mmm", "property": "orbital make-up of the electronic states", "method": {"name": "r²SCAN+rVV10, with Löwdin's projections of the states", "program": "our DFT code", "known_error": "In our tests on 61 crystals, our DFT code and VASP agreed within 0.05 eV on a centre and 1 point on a share nine times in ten, but another choice of orbitals often changes a share by 10 to 60% of itself, and typically moves a centre by 0.1 eV, or by 0.3 for an early metal's d and 0.7 for a metal's p."}, "notes": ["Our DFT code projects the states on free atoms' orbitals, made orthogonal by Löwdin's method, and our own script averages over energy, so counts and shares are approximate.", "A shell's centre is the mean energy of the middle 80% of its filled states, over all its element's atoms, and its marks are the means around their 10% and 90% points. Its count includes its share of the bonds, so a formally empty shell has one too.", "Energies are from the valence-band top, and states are counted down to −12 eV, or −17 for Cs 5p, Br 4p and Cl 3p. A shell may have gaps between its marks, so its centre is a mean and needn't be a level. Weight in a distant band can pull a mark far out, and the centre too.", "The shares of the highest filled and the lowest empty state are means over any states that are degenerate with them. Those within 0.3 eV can differ, since a flatter band nearby can outweigh that state.", "The rest of the states lies in shells that aren't named, such as most elements' outer s, or in no orbital, as between the atoms. Most metals' empty p shells aren't projected on, so their neighbours' counts and shares take in part of that weight.", "The empty d shell of Cs isn't projected on, so the other atoms' shares take in part of that weight.", "These states are calculated without spin–orbit coupling, which would split Au 5d, Br 4p and Cs 5p."], "caution": "The crystal's structure or ground state is in some doubt; see the notes after the results.", "values": {"filled_shells": {"Cs 5p": {"electrons_per_atom": 6.0, "centre_eV": -7.27, "lower_mark_eV": -7.4, "upper_mark_eV": -7.1}, "Au 5d": {"electrons_per_atom": 9.3, "centre_eV": -3.32, "lower_mark_eV": -5.6, "upper_mark_eV": -1.2}, "Br 4p": {"electrons_per_atom": 5.5, "centre_eV": -2.15, "lower_mark_eV": -4.7, "upper_mark_eV": -0.9}, "Cl 3p": {"electrons_per_atom": 5.5, "centre_eV": -2.76, "lower_mark_eV": -5.5, "upper_mark_eV": -1.5}}, "shares_within_0.3_eV_of_the_valence_band_top_percent": {"Au 5d": 36, "Cl 3p": 22, "Br 4p": 18, "the rest": 24}, "shares_within_0.3_eV_of_the_conduction_band_bottom_percent": {"Cl 3p": 55, "Au 5d": 35, "Br 4p": 5, "the rest": 6}, "shares_of_the_highest_filled_state_percent": {"Au 5d": 36, "Cl 3p": 23, "Br 4p": 19, "the rest": 22}, "shares_of_the_lowest_empty_state_percent": {"Cl 3p": 57, "Au 5d": 34, "Br 4p": 3, "the rest": 6}}, "structure": {"cell": {"a": 7.409, "c": 11.186}, "sites": [["Cs", "4d", 0, 0.5, 0.25], ["Au", "2a", 0, 0, 0], ["Au", "2b", 0, 0, 0.5], ["Br", "4e", 0, 0, 0.2177], ["Cl", "8h", 0.2763, 0.2763, 0]], "relaxed_in": "r²SCAN+rVV10", "starting_structure": "a calculated one from the Open Quantum Materials Database"}, "ground_state": {"method": "r²SCAN+rVV10", "program": "our DFT code", "energy_above_hull_meV_per_atom": 15, "magnetic_order": "none"}, "notes_on_the_results": {"notes": ["The highest energy at which Cs 5p holds most of the states is −7.16 eV, and the next band begins 0.65 eV above that.", "The remaining notes are on the crystal's structure and ground state.", "In our tests on compounds of Rh, Ir, Pd, Pt or Au with oxygen or a halogen, so narrow a gap in r²SCAN+rVV10 was typically 45 to 65% narrower than HSE06's, which may itself be too wide."]}, "run_times": {"this_property": ["Our DFT code, r²SCAN+rVV10 single point with density of states (10 atoms, 6×6×6 k-mesh, 10×10×10 k-mesh for the density of states): 25 s on 16 vCPUs (Intel Xeon)."]}}